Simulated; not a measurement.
{"formula": "SrRuO3", "space_group": "Pnma", "property": "dilute substitutional solute", "of": {"solute": "Cu"}, "method": {"name": "r²SCAN supercell, relaxed in a fixed cell and corrected for its strain", "program": "dft", "known_error": "In pure non-magnetic metals, plain r²SCAN missed 22 measured heats of solution by 0.13 eV on average and up to 0.5, 32 changes of volume by 0.6 Å³ and up to 3.8, with transition metals' the worst, and 18 bindings with a vacancy by 0.07 eV and up to 0.2, and all three heats at saturation were 0.3 to 0.7 eV too high; no compound was checked; no magnet was checked in this functional."}, "notes": ["One atom of Cu took the place of one of Ru or Sr or O in a ferromagnetic supercell of 80 atoms that repeats every 11.1 Å, and the atoms were relaxed in the fixed cell. Each of four unlike sites was calculated.", "No site between the atoms was calculated. Each relaxation kept its starting symmetry, so a lower form with less would have been missed. Zero-point motion and the entropy of vibrations are left out.", "An element's sites are numbered in the order in which the structure lists them.", "The remaining notes are on the crystal's structure and ground state.", "Without a U, r²SCAN can turn an insulating oxide or halide with moments into a metal.", "r²SCAN can give a metal moments that are too large, or that the real one lacks, and can choose the wrong order."], "caution": "The crystal's structure or ground state is in some doubt; see the notes after the results.", "values": {"replaces": "Ru", "heat_of_solution_from_its_element_eV": -0.61, "chemical_potential_of_the_replaced_atom_for_that_heat_from_its_element_eV": -1.27, "heat_of_solution_at_saturation_eV": -0.31, "change_of_volume_Å3_per_solute_atom": 1.6, "solute_moment_μB": 0.5}, "structure": {"cell": {"a": 5.544, "b": 7.846, "c": 5.579}, "sites": [["Sr", "4c", 0.0231, 0.25, 0.4966], ["Ru", "4a", 0, 0, 0], ["O", "4c", 0.4957, 0.25, 0.5564], ["O", "8d", 0.2208, 0.5294, 0.721]], "relaxed_in": "r²SCAN", "starting_structure": "a calculated one from the Materials Project"}, "ground_state": {"method": "r²SCAN", "program": "dft", "energy_above_hull_meV_per_atom": 0, "magnetic_order": "ferromagnetic"}, "notes_on_the_results": {"notes": ["Its heat of solution on Ru is −0.61 eV, counted from fcc Cu (space group Fm-3m), so dissolving it gives off heat. That is for the growth of the host that favours the solute most, with a chemical potential, counted from the element at 0 K, of −1.27 eV for Ru, in equilibrium with solid Sr₅Ru₄O₁₅ (structure by analogy). It would be 1.02 eV on Sr, 4.31 eV on O1 and 4.35 eV on O2, in the growth that favours each. So those differences aren't site preferences. In a growth in which the host is poorest in Ru, the Cu prefers the site of Ru to that of Sr by 1.64 eV. In a growth in which the host is poorest in Sr, the Cu prefers the site of Ru to that of Sr by 1.64 eV. In a growth in which the host is poorest in O, the Cu prefers the site of Ru to that of Sr by 1.59 eV. At saturation the heat on Ru is −0.31 eV, with chemical potentials, counted from the elements at 0 K, of −0.30 eV for Cu and −1.27 eV for Ru, in equilibrium with solid Sr₅Ru₄O₁₅ (structure by analogy), solid CuO from the Materials Project and solid Sr₄Ru₂O₉ from the Materials Project. That heat depends on how stable solid Sr₅Ru₄O₁₅ really is, for which only a predicted structure was used. With little or no cost even then, it may dissolve far beyond the dilute limit, or form a compound that isn't listed.", "Relaxing moves the nearest atoms: 6 O by 0.07 Å outwards on average. By the cell's stress and the host's bulk modulus, each atom of Cu would swell the crystal by 1.6 Å³, or 14% of a mean atom's volume. The Cu has a moment of 0.45 μB, along the host's. It changes the crystal's net moment by +1.00 μB.", "The remaining notes are on the crystal's structure and ground state.", "The ground state leaves out spin–orbit coupling, which is strong on Ru, and can change or remove the moments, and with them the order and any gap."]}, "run_times": {"this_property": ["Choice of a supercell: 3 s on 16 vCPUs (AMD EPYC).", "r²SCAN single point (20 atoms, 576 k-points, spin-polarised): 87 s on 4 vCPUs (Intel Xeon 6975P-C).", "r²SCAN single point, 13 runs (spin-polarised): from 32 s (20 atoms, 576 k-points) to 8.3 min (80 atoms, 144 k-points) on 16 vCPUs (AMD EPYC), summing to 35 min.", "r²SCAN single point (80 atoms, 144 k-points, spin-polarised): 5.8 min on 32 vCPUs (AMD EPYC).", "r²SCAN relaxation in a fixed cell, 9 runs (80 atoms, 16 k-points, spin-polarised): from 94 s (4 steps) to 5.3 min (13 steps) on 16 vCPUs (AMD EPYC), summing to 24 min.", "Together these used 19 vCPU-hours.", "Its runs, timed or not, include those on the perfect crystal, but not any shared ones behind its elements' energies and its competing phases."]}}